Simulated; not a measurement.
{"formula": "Ni2ZrGe", "space_group": "P6_3/mmc", "property": "band gap", "method": {"name": "HSE06, without phonons or spin–orbit coupling", "program": "dft", "known_error": "In our tests HSE06 closed several narrow gaps, of up to 0.3 eV, and an optical one of 0.75 eV. A zero can also be false where the real crystal has a lower symmetry."}, "caution": "The crystal's structure or ground state is in some doubt; see the notes after the results.", "structure": {"cell": {"a": 4.029, "c": 8.104}, "sites": [["Ni", "4f", "1/3", "2/3", 0.5847], ["Zr", "2c", "1/3", "2/3", 0.25], ["Ge", "2a", 0, 0, 0]], "relaxed_in": "r²SCAN", "starting_structure": "a calculated one from the Alexandria database"}, "values": {"band_gap_eV": 0.0}, "ground_state": {"method": "r²SCAN", "program": "dft", "energy_above_hull_meV_per_atom": 32, "band_gap_eV": 0.0, "magnetic_order": "ferromagnetic", "kind_of_order_is_decided_in_this_method": false}, "notes_on_the_results": {"notes": ["Neither spin has a gap at the Fermi level in HSE06.", "The remaining notes are on the crystal's structure and ground state.", "The magnetic order is undecided, since the lowest states are too close to rank with confidence. DFT often gives a metal weak moments that the real one lacks, so this one's may not be real."]}, "run_times": {"this_property": ["HSE06 single point with band energies (8 atoms, 196 k-points, bands at 8 k-points, spin-polarised): 1.8 min on 16 vCPUs (Intel Xeon)."]}}